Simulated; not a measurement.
{"material": "amorphous Ti₄₃Te₅₇ oxide", "family": "optical oxide films and glasses", "design": {"base": "Te", "second": "Ti", "second_percent": 43, "third": null, "third_percent": 0, "fourth": null, "fourth_percent": 0}, "nominal_atomic_percent": {"O": 66.67, "Te": 19.0, "Ti": 14.33}, "method": "One cell of this glass, which learned potentials quenched from the melt and DFT then relaxed. One cell's values scatter about the glass's. Springs kept the hot anions from pairing. So fast a quench leaves more disorder than a real glass has, and the composition may really crystallise or unmix. VASP then calculated the cells in r²SCAN+rVV10 at one k-point, without spin. A cell counts as relaxed if no force is over 0.15 eV/Å. A learned potential proposes how the ions follow a strain or a field, and directions in which it slides are pinned. That can leave one cell's modulus a fifth too high. The moduli are Voigt's averages, an upper bound. Neighbours are counted within 1.32 times the cation's usual distance to its three nearest anions, and their means are over the cations. The mean bond length averages each kind of bond's median. The formation energy is from the elements' crystals and molecules, whose runs had their own cutoff and k-meshes, with no correction. The electrons' responses are plain r²SCAN's. The spectrum is of independent electrons on a finer mesh, with the empty bands raised by HSE06's shift. Tauc's line is fitted where α is 30,000 to 200,000 per cm, and no gap is given where it ends well below the cells' lowest transitions. The index is at 633 nm, from ε∞ in a finite field, with that spectrum's dispersion.", "check_against_measurements": {"summary": "Against measurements on dense films and bulk glasses of oxides and oxynitrides, this method's mean error, and its root-mean-square error in a change, were: density 1% low and 5% (45 cases); Young's modulus 18% low and 21% (29 cases); index 1% high and 3% (34 cases); dielectric constant κ 3% low and 37% (76 cases); Tauc gap 13% low and 23% (31 cases, and 1 with no value). Over amorphous materials of all sorts, they were 1% high and 2% for 50 bond lengths, and 1% high and 13% for 53 coordination numbers. No formation energy or thermal conductivity was compared.", "properties": {"density": {"bar": "met", "least_change_taken_as_resolved": "12%"}, "Young's modulus": {"bar": "missed, with an error in a change of 21% (23% among films), against a bar of 11% and 64% for predicting no change", "least_change_taken_as_resolved": "26%"}, "refractive index": {"bar": "missed, with an error in a change of 4.1% among films, against a bar of 3.5% and 19% for predicting no change", "least_change_taken_as_resolved": "7%"}, "dielectric constant κ": {"bar": "missed, with an error in a change of 37% (45% among films), against a bar of 15% and 90% for predicting no change", "least_change_taken_as_resolved": "57%"}, "Tauc gap": {"bar": "missed, with an error in a change of 23%, against a bar of 9% and 39% for predicting no change", "least_change_taken_as_resolved": "26%"}, "mean bond length": {"bar": "missed, with an error in a change of 2.7% among films, against a bar of 2% and 22% for predicting no change", "least_change_taken_as_resolved": "4%"}, "mean coordination number": {"bar": "missed, with an error in a change of 13% (15% among films), against a bar of 10% and 69% for predicting no change", "least_change_taken_as_resolved": "17%"}}}, "atoms_in_the_cell": {"O": 66, "Te": 19, "Ti": 14}, "density_g_per_cm3": 4.906, "youngs_modulus_gpa": 51.857, "mean_coordination": 4.515, "mean_bond_length_angstrom": 1.939, "formation_energy_ev_per_atom": -2.023, "bulk_modulus_gpa": 31.366, "shear_modulus_gpa": 21.176, "failures": [], "structure_from_the_learned_potential": {"cubic_cell_side_angstrom": 11.107, "positions_angstrom": {"O": [[4.718, 9.982, 5.255], [4.998, 1.744, 4.535], [5.979, 3.93, 9.076], [0.455, 1.077, 5.783], [10.526, 9.944, 10.17], [1.242, 2.156, 3.23], [8.946, 4.351, 3.912], [8.172, 10.104, 9.148], [2.972, 0.243, 6.576], [0.169, 8.188, 3.057], [10.239, 10.611, 2.185], [5.968, 0.338, 9.738], [3.114, 8.519, 6.781], [10.009, 1.235, 8.205], [5.644, 6.486, 8.855], [8.992, 10.863, 6.509], [0.236, 5.55, 3.516], [3.814, 3.087, 2.509], [1.289, 9.636, 0.863], [8.2, 5.363, 10.213], [7.39, 2.681, 5.46], [6.989, 1.261, 2.811], [7.918, 10.757, 0.826], [5.717, 9.59, 3.035], [0.527, 1.021, 10.474], [10.368, 8.544, 7.819], [1.538, 8.419, 9.487], [2.911, 2.769, 5.289], [1.441, 6.715, 7.548], [8.875, 8.472, 5.681], [2.183, 6.22, 5.082], [2.754, 6.034, 10.101], [2.535, 0.008, 3.936], [1.002, 10.545, 8.152], [8.208, 7.235, 8.323], [4.784, 6.946, 4.315], [6.561, 8.915, 7.138], [0.583, 7.033, 0.653], [6.762, 6.86, 2.631], [9.371, 2.155, 1.488], [4.991, 10.263, 0.457], [7.985, 2.695, 10.466], [6.651, 8.264, 10.745], [4.562, 0.647, 2.605], [10.538, 3.778, 10.725], [3.454, 4.203, 7.729], [2.755, 6.114, 2.288], [0.922, 9.318, 5.742], [2.838, 1.498, 0.514], [1.825, 3.358, 9.803], [3.04, 10.715, 9.772], [2.728, 8.486, 3.804], [5.547, 2.232, 0.374], [6.456, 3.841, 2.825], [5.283, 4.373, 5.424], [8.0, 10.397, 3.847], [9.639, 1.28, 4.106], [10.139, 5.875, 6.088], [0.966, 3.759, 6.623], [7.338, 5.991, 5.157], [5.273, 5.819, 0.331], [4.482, 7.843, 1.478], [4.268, 2.075, 9.229], [9.443, 3.202, 6.675], [6.615, 0.333, 5.955], [7.311, 1.766, 8.094]], "Te": [[1.535, 1.122, 7.389], [6.562, 7.611, 4.372], [10.607, 4.513, 7.379], [3.746, 3.98, 9.557], [9.532, 0.44, 9.823], [7.289, 5.507, 8.566], [11.041, 2.529, 4.54], [0.977, 6.606, 9.977], [4.778, 6.034, 2.346], [3.147, 6.586, 6.634], [4.607, 2.804, 6.17], [9.616, 10.079, 4.895], [8.888, 3.892, 0.512], [10.694, 8.867, 1.396], [4.953, 7.429, 10.475], [5.39, 10.37, 6.992], [1.171, 2.545, 0.31], [4.056, 9.766, 2.116], [9.674, 6.062, 4.22]], "Ti": [[4.158, 0.716, 10.608], [8.775, 0.653, 2.306], [6.122, 0.131, 4.022], [6.867, 10.098, 10.693], [5.473, 2.394, 2.17], [1.672, 6.918, 3.429], [0.959, 8.708, 7.449], [2.657, 9.775, 5.113], [8.514, 8.807, 7.595], [6.401, 2.256, 9.675], [1.324, 10.179, 10.204], [7.07, 4.157, 4.513], [3.108, 1.789, 3.637], [8.35, 1.61, 6.719]]}}, "structure_relaxed_by_dft": {"cubic_cell_side_angstrom": 11.2, "positions_angstrom": {"O": [[4.642, 9.914, 5.377], [5.056, 1.722, 4.623], [6.019, 3.928, 9.158], [0.409, 1.119, 5.837], [10.65, 10.033, 10.222], [1.322, 2.201, 3.317], [9.041, 4.406, 3.916], [8.259, 10.21, 9.252], [2.915, 0.254, 6.597], [0.174, 8.341, 3.064], [10.296, 10.696, 2.111], [6.005, 0.314, 9.829], [3.007, 8.513, 6.834], [10.105, 1.225, 8.302], [5.685, 6.515, 8.945], [9.057, 11.117, 6.479], [0.179, 5.664, 3.39], [3.885, 3.054, 2.548], [1.302, 9.804, 0.843], [8.279, 5.353, 10.19], [7.691, 2.575, 5.465], [7.057, 1.264, 2.86], [7.952, 10.871, 0.827], [5.729, 9.672, 3.126], [0.593, 1.038, 10.502], [10.378, 8.705, 7.838], [1.52, 8.523, 9.533], [3.007, 2.824, 5.356], [1.305, 6.758, 7.606], [8.785, 8.651, 5.773], [1.957, 6.39, 5.093], [2.87, 6.17, 10.106], [2.602, 11.192, 3.957], [1.019, 10.655, 8.219], [8.246, 7.26, 8.346], [4.76, 6.892, 4.337], [6.537, 9.034, 7.359], [0.887, 7.202, 0.757], [6.802, 6.982, 2.735], [9.366, 2.16, 1.426], [5.057, 10.356, 0.508], [8.082, 2.694, 10.439], [6.703, 8.347, 10.797], [4.634, 0.652, 2.65], [10.628, 3.75, 10.78], [3.537, 4.124, 7.79], [2.841, 6.132, 2.371], [0.903, 9.457, 5.81], [2.902, 1.525, 0.495], [1.902, 3.409, 9.926], [3.103, 10.792, 9.867], [2.713, 8.557, 3.805], [5.67, 2.218, 0.398], [6.529, 3.819, 2.947], [5.5, 4.265, 5.629], [8.083, 10.512, 3.833], [9.835, 1.29, 3.986], [10.225, 5.929, 6.028], [0.891, 3.791, 6.673], [7.373, 5.974, 5.196], [5.37, 5.926, 0.316], [4.533, 7.918, 1.517], [4.346, 2.08, 9.367], [9.411, 3.453, 7.103], [6.585, 0.182, 5.937], [7.307, 1.72, 8.118]], "Te": [[1.503, 1.134, 7.428], [6.53, 7.568, 4.507], [10.755, 4.733, 7.462], [3.849, 3.978, 9.619], [9.63, 0.399, 9.909], [7.307, 5.522, 8.595], [11.155, 2.536, 4.539], [1.097, 6.723, 10.164], [4.829, 6.107, 2.344], [2.961, 6.619, 6.637], [4.65, 2.755, 6.301], [9.614, 10.179, 4.952], [8.963, 3.869, 0.421], [10.828, 8.988, 1.391], [5.017, 7.489, 10.531], [5.363, 10.451, 7.043], [1.218, 2.536, 0.273], [4.115, 9.832, 2.153], [9.746, 6.119, 4.185]], "Ti": [[4.216, 0.692, 10.73], [8.84, 0.669, 2.31], [6.176, 0.127, 4.057], [6.917, 10.184, 10.795], [5.561, 2.393, 2.188], [1.653, 7.012, 3.357], [0.891, 8.819, 7.504], [2.645, 9.841, 5.132], [8.498, 8.87, 7.705], [6.469, 2.219, 9.719], [1.364, 10.305, 10.271], [7.202, 4.088, 4.602], [3.211, 1.791, 3.714], [8.574, 1.747, 6.903]]}}, "run_times": ["melt and quench on the learned potential PET-MAD-S 1.6, 4 runs (99 atoms): 5,686 to 6,747 s each on 4 vCPUs (Intel Xeon).", "r²SCAN+rVV10 relaxation in VASP, 6 runs (99 to 102 atoms): 461 to 3,851 s each on 16 vCPUs (AMD EPYC, Intel Xeon).", "r²SCAN response to a field in VASP, 4 runs (99 to 102 atoms): 1,067 to 1,799 s each on 16 vCPUs (Intel Xeon).", "r²SCAN+rVV10 force constants in VASP, 4 runs (99 to 102 atoms): 490 to 864 s each on 16 vCPUs (AMD EPYC, Intel Xeon).", "r²SCAN+rVV10 elastic constants in VASP, 6 runs (99 to 102 atoms): 972 to 2,303 s each on 16 vCPUs (AMD EPYC, Intel Xeon).", "HSE06 levels in VASP, 4 runs (99 to 102 atoms): 238 to 332 s each on 16 vCPUs (AMD EPYC, Intel Xeon).", "r²SCAN optical spectrum in VASP, 4 runs (99 to 102 atoms): 527 to 937 s each on 16 vCPUs (AMD EPYC, Intel Xeon).", "melt and quench on the learned potential PET-MAD-S 1.6 (with VASP's single points, to correct its pressure), 2 runs (102 atoms): 7,747 to 9,757 s each on 4 vCPUs (AMD EPYC)."]}